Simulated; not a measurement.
{"formula": "NpO(PO4)", "space_group": "Pnma", "property": "effective masses", "method": {"name": "r²SCAN without spin–orbit coupling or phonons, as the bare bands' conductivity masses, averaged over each edge's carriers at 300 K", "program": "The DFT code and BoltzTraP2 26.3.1"}, "notes": ["A carrier's mass is the harmonic mean over directions.", "The distance to the next band is the least at one k-point, among the states within 0.1 eV of the edge.", "The moments are held in their order, which a real crystal may have lost at 300 K. Another order, even of nearly the same energy, can halve or double a heavy mass.", "Values are capped at 50 mₑ. A heavier mass is only rough, and the interpolation's noise can make it far too light.", "In reality an actinide's 5f bands are much changed by spin–orbit coupling and by correlation, which are left out, so the figures for any edge that is made of them are only a rough guide.", "Coordinates of k are in the reciprocal axes of the conventional cell.", "The remaining notes are on the crystal's structure and ground state.", "A partly filled 5f shell has several states in r²SCAN, and a calculation can end in one that is up to 0.1 eV per atom above the lowest, with another gap and another ranking of the magnetic orders.", "The ground state's moments on neptunium are the spins alone, without the orbital moments that spin–orbit coupling brings. The real moments on neptunium, and their order, may be quite different, or they may vanish.", "r²SCAN puts the filled 5f levels of neptunium too high and the empty ones too low, so the real gap may be much wider than r²SCAN's, as it was by 1.5 to 2 eV in our tests of three dioxides.", "With spin–orbit coupling a gap in r²SCAN is usually too narrow, so it needn't be nearer the real one than the gap without.", "r²SCAN can choose the wrong magnetic order, or give one to a crystal that really has none."], "caution": "Some of these results are doubtful; see the notes after them.", "structure": {"cell": {"a": 7.937, "b": 6.889, "c": 7.559}, "sites": [["Np", "4c", 0.1225, 0.25, 0.2558], ["P", "4c", 0.3803, 0.25, 0.6402], ["O", "4c", 0.037, 0.25, 0.9816], ["O", "4c", 0.219, 0.25, 0.5267], ["O", "4c", 0.3697, 0.25, 0.1834], ["O", "8d", 0.1157, 0.5686, 0.2572]], "relaxed_in": "r²SCAN", "starting_structure": "a calculated one from the Alexandria database"}, "values": {"electron_mass_mₑ": 5.2, "electron_masses_by_direction_mₑ": {"along a": 2.2, "along b": 8.6, "along c": "over 50"}, "electron_density_of_states_mass_mₑ": 12, "effective_density_of_conduction_states_at_300_K_per_cm3": 1e+21, "conduction_bottom_at": "zone-boundary point k = (0, 0.5, 0.5)", "distance_to_the_next_conduction_band_of_its_spin_eV": 0.0, "hole_mass_mₑ": 16, "hole_masses_by_direction_mₑ": {"along b": 6.0, "along c": 39, "along a": "over 50"}, "hole_density_of_states_mass_mₑ": 22, "effective_density_of_valence_states_at_300_K_per_cm3": 2.6e+21, "valence_top_at": "near k = (0, 0.35, 0)", "distance_to_the_next_valence_band_of_its_spin_eV": 0.0}, "ground_state": {"method": "r²SCAN", "program": "dft", "energy_above_hull_meV_per_atom": 35, "magnetic_order": "antiferromagnetic"}, "notes_on_the_results": {"notes": ["Electrons, whose edge lies at the zone-boundary point k = (0, 0.5, 0.5): 2.24 mₑ along a, 8.57 along b and 120 along c, with a harmonic mean of 5.24. Their density-of-states mass, with all bands and valleys, is 12.0 mₑ. Two bands of one spin meet at the edge, to within 5 meV.", "The valence band comes within 0.02 eV of its top at the zone-boundary point k = (0, 0.5, 0.5) too.", "Holes, whose edge lies at a point near k = (0, 0.35, 0): 6.02 mₑ along b, 39.0 along c and 560 along a, with a harmonic mean of 15.5. Their band comes within 0.02 eV of that edge at the zone-boundary point k = (0, 0.5, 0.5), where the gap counts as direct. Their density-of-states mass, with all bands and valleys, is 22.3 mₑ. At the edge's own wavevector, the next band of its spin lies 0.06 eV lower. Among the states within 0.1 eV of the edge, that vertical distance falls to zero.", "HSE06 puts the conduction bottom at Γ, so the electrons' masses may differ from these.", "HSE06 puts the valence top at zone-boundary point k = (0, 0.5, 0.5), so the holes' masses may differ from these.", "The gap of these bands, 1.18 eV, is well under HSE06's, 3.28, so their edges may be other states than the real ones, or have other shapes.", "The remaining notes are on the crystal's structure and ground state.", "The crystal lies 35 meV per atom above another structure of this formula, one built by analogy with a form of UPO₅, in space group P-1."], "on_the_method": {"known_error": "We have no test on magnets or on bands as narrow as its electrons' and holes', whose masses depend strongly on the functional, and whose real carriers often hop as small polarons."}}, "run_times": {"this_property": ["r²SCAN single point with band energies, 6 runs (28 atoms, 96 k-points, spin-polarised): from 99 s (bands at 1 k-point) to 11 min (bands at 320 k-points) on 16 vCPUs (Intel Xeon), summing to 31 min.", "BoltzTraP2, band interpolation and Boltzmann transport (28 atoms, 20 bands, 279 irreducible k-points): 6 s on 4 vCPUs (AMD EPYC).", "Together these used 8.4 vCPU-hours."]}}